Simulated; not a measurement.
{"formula": "Rb5AgBi2", "space_group": "P6_3/mmc", "property": "Bader charges", "method": {"name": "r²SCAN+rVV10, with Bader's analysis of the density", "program": "our DFT code", "known_error": "In our tests on over 100 crystals, our DFT code's and VASP's mean charges of an element differed by 0.01 e in the median, and by about 0.3 e at most, in perchlorates, where our DFT code's match a calculation with all the electrons."}, "notes": ["A Bader charge is not an oxidation state: in a salt it's usually smaller, and in an alloy it also counts how the atoms share the space.", "Our own script averages the atoms' charges, and gives any maximum of the density on a bond between two like atoms of a non-metal or metalloid to those atoms.", "The values leave out spin–orbit coupling.", "The remaining notes are on the crystal's structure and ground state.", "With spin–orbit coupling a gap in r²SCAN+rVV10 is usually too narrow, so it needn't be nearer the real one than the gap without."], "caution": "The crystal's structure or ground state is in some doubt; see the notes after the results.", "values": {"mean_charges_e": {"Rb": 0.7, "Ag": -0.55, "Bi": -1.47}, "mean_basin_volumes_Å3": {"Rb": 35.3, "Ag": 39.8, "Bi": 70.2}}, "structure": {"cell": {"a": 6.291, "c": 21.394}, "sites": [["Rb", "2c", "1/3", "2/3", 0.25], ["Rb", "4e", 0, 0, 0.1504], ["Rb", "4f", "1/3", "2/3", 0.0509], ["Ag", "2d", "1/3", "2/3", 0.75], ["Bi", "4f", "1/3", "2/3", 0.6218]], "relaxed_in": "r²SCAN+rVV10", "starting_structure": "a calculated one, made by putting other elements into a structure from the Materials Project or the Crystallography Open Database and relaxing it with the learned potential PET-OMat"}, "ground_state": {"method": "r²SCAN+rVV10", "program": "our DFT code", "energy_above_hull_meV_per_atom": 18, "magnetic_order": "none"}, "notes_on_the_results": {"notes": ["The basins leave out 3% of the cell, where the density is under 0.001 electrons per bohr³.", "The remaining notes are on the crystal's structure and ground state.", "The crystal lies 18 meV per atom above another structure of this formula, one from Alexandria in space group R-3m.", "In r²SCAN+rVV10, a gap as narrow as this crystal's is often half the real one, or less.", "Spin–orbit coupling takes the ground state's density of states at the Fermi level from 0.00 to 0.04 per eV per atom."]}, "run_times": {"this_property": ["Our DFT code, r²SCAN+rVV10 single point with Bader charges (16 atoms, 72 k-points): 50 s on 4 vCPUs (Intel Xeon)."]}}